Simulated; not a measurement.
{"formula": "Ca3WO6", "space_group": "R-3", "property": "point defect", "of": {"defect": "Ni on W's site", "site": ["W", "3a", 0, 0, 0]}, "method": {"name": "HSE06 supercell at one k-point, with the atoms held where r²SCAN left them after a search in PBEsol, and corrected for its size", "program": "VASP 6.6.1, with our DFT code for the band gap and the permittivities, and pydefect 0.10.1 for the correction", "known_error": "Twelve levels of V to Ni in five semiconductors, none an oxide or halide, lay 0.2 eV too near the valence band on average and up to 0.75; it binds localised holes less deeply than our study in r²SCAN, by up to 2 eV in the widest gaps."}, "notes": ["Where Ni has a partly filled d or f shell, its levels are less sure, since its structures and spins come from semilocal functionals, and a hybrid too can misplace such a shell.", "Only the nearest neighbours are listed, so longer bonds may be left out.", "The remaining notes are on the crystal's structure and ground state.", "In a wide-gap oxide of Ti, V, Nb, Ta, Mo or W, the gap in r²SCAN is typically 0 to 15% below the measured edge of absorption, by our tests."], "caution": "Some of these results are doubtful; see the notes after them.", "values": {"host_band_gap_eV": 4.88, "stable_charges": [1, -1, -2, -3, -4], "transition_levels": [{"charges": "+1/-1", "above_valence_band_eV": 1.4, "below_conduction_band_eV": 3.48}, {"charges": "-1/-2", "above_valence_band_eV": 1.63, "below_conduction_band_eV": 3.24}, {"charges": "-2/-3", "above_valence_band_eV": 3.82, "below_conduction_band_eV": 1.05}, {"charges": "-3/-4", "above_valence_band_eV": 4.39, "below_conduction_band_eV": 0.49}]}, "structure": {"cell": {"a": 9.358, "c": 10.968}, "sites": [["Ca", "18f", 0.0415, 0.2697, 0.2057], ["W", "3a", 0, 0, 0], ["W", "3b", 0, 0, 0.5], ["O", "18f", 0.0261, 0.1773, 0.896], ["O", "18f", 0.0275, 0.1852, 0.4039]], "relaxed_in": "r²SCAN", "starting_structure": "a calculated one from the Alexandria database"}, "ground_state": {"method": "r²SCAN", "program": "our DFT code", "energy_above_hull_meV_per_atom": 0, "magnetic_order": "none"}, "notes_on_the_results": {"notes": ["Charges from +2 to −4 were calculated, in a supercell of 80 atoms whose images lie 11.0 Å apart. There, at one mean-value k-point, away from Γ, VASP relaxed 33 defect structures with PBEsol, and then, with r²SCAN, the best at each charge that the defect held. A relaxation stops, often at its first step in the second functional, once it is predicted to gain under 4 meV more in the first or 8 meV in the second, and that gain is counted. One that runs out of steps may have up to 50 meV left. The size correction (after Kumagai and Oba) uses a static permittivity of 12.3 to 14.2 by axis. Of two sites it is on the one that is lowest at a charge of −4, by 0.60 eV in PBEsol. Its other charges were started only there, and on another site its levels may differ.", "VASP then ran HSE06 on seven of the defect's structures and on the perfect cell, with the atoms held. Those are the states that were stable in r²SCAN or might become so, with any other spin that lay lowest in PBEsol but that neither of the two could hold, and the hybrid hasn't tested any other charge. The valence-band top is the perfect cell's highest level, moved by r²SCAN's step from its k-point to the true top, and the gap of 4.9 eV is HSE06's by our DFT code. These values leave out spin–orbit coupling, which narrows the ground state's gap by 0.07 eV.", "As the Fermi level rises through the gap, the defect's charge goes from +1 to −1, then −2, then −3, then −4. (+1/−1) lies 1.40 eV above the valence-band top and 3.48 eV below the conduction-band bottom. It takes more than one electron at once (negative U), and there the charge 0 lies 0.14 eV higher. (−1/−2) lies 1.63 eV above the valence-band top and 3.24 eV below the conduction-band bottom. (−2/−3) lies 3.82 eV above the valence-band top and 1.05 eV below the conduction-band bottom. (−3/−4) lies 4.39 eV above the valence-band top and 0.49 eV below the conduction-band bottom.", "Counting from the valence-band top, the study from r²SCAN's energies, in the same gap, has (+1/0) at 0.90 eV; (0/−1) unsettled at 1.26 eV; (−1/−2) at 2.18 eV; (−2/−3) at 4.25 eV; (−3/−4) at 4.74 eV. That study's energy at a charge of −1 isn't plain r²SCAN's, whose self-interaction tends to spread a carrier. The trapped hole's energy is taken from its orbital, as calculated in the same structure without that carrier.", "At a charge of −4, with two unpaired electrons and 86% of the atoms' spin on one Ni, it has 6 O at 2.10 Å, where W had 6 O at 1.93 Å. At a charge of −3, with one unpaired electron and 77% of the atoms' spin on one Ni, it has 6 O at 1.94 to 2.12 Å, where W had 6 O at 1.93 Å. At a charge of −2, it has 6 O at 1.92 Å, where W had 6 O at 1.93 Å. At a charge of −1, with one unpaired electron and 67% of the atoms' spin on two O, it has 6 O at 1.83 to 1.92 Å, where W had 6 O at 1.93 Å. At a charge of +1, with one unpaired electron and 86% of the atoms' spin on three O and one Ni, it has 6 O at 1.81 to 1.92 Å, where W had 6 O at 1.93 Å, and 2 O atoms have moved 0.6 to 0.7 Å off their sites, and two O have formed a bond of 1.47 Å.", "With self-interaction taken out, the study in r²SCAN traps a hole 2.18 eV from the valence-band top, at a charge of −1. Methods can differ by half an eV or more on such a carrier, even on one structure.", "In the study in r²SCAN, the last electron at a charge of −3 and −4 is bound hardly more deeply, if at all, than one that traps itself in the perfect crystal, which gains 0.63 eV with its self-interaction avoided. So it may belong or pass to the host, and those charges may not be stable. In such a compound of W, HSE06's gap may be too wide as well as too narrow, and the levels' depths err with it."]}, "run_times": {"this_property": ["Our DFT code, r²SCAN single point (20 atoms, 54 k-points): 12 s on 4 vCPUs (AMD EPYC).", "Our DFT code, HSE06 single point with band energies (20 atoms, 3×3×3 k-mesh, bands at 2 k-points): 48 s on 16 vCPUs (AMD EPYC).", "Our DFT code, r²SCAN single point with band energies (20 atoms, 81 k-points, bands at 4 k-points): 12 s on 4 vCPUs (AMD EPYC).", "Our DFT code, r²SCAN DFPT Γ-point phonons, permittivity and Born charges with their ground state (20 atoms, 54 k-points, further k-points of its own for the field's response): 42 s on 16 vCPUs (AMD EPYC).", "pydefect, finite-size charge corrections, 47 runs: 2 to 4 s each on 4 vCPUs, summing to 1.8 min.", "Its runs, timed or not, include those on the perfect crystal, and the semilocal search for the defect's structures."]}}